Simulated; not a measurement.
{"formula": "Ta4Co2C", "space_group": "Fd-3m", "property": "vacancy", "of": {"defect": "Ta vacancy", "site": ["Ta", "16c", 0, 0, 0], "ends_as": "Co on Ta's site, 4.2 Å from a vacancy of Co", "charge": 0}, "method": {"name": "r²SCAN supercell, relaxed in a fixed cell", "program": "dft", "known_error": "In 25 pure metals the vacancy's energy was 0.3 eV from the measured one on average and up to 1.1 eV off; no alloy or metallic compound was checked, and of magnetic compounds only two oxides, whose O vacancies were 0.3 and 0.9 eV too high."}, "notes": ["It is in a ferromagnetic supercell of 56 atoms that repeats every 8.2 Å.", "In the compound the chemical potential of Ta is at most its element's, and wherever it is lower, the vacancy costs less by as much.", "An element's sites are numbered in the order in which the structure lists them.", "The values leave out spin–orbit coupling.", "The remaining notes are on the crystal's structure and ground state.", "r²SCAN puts the magnetic metals Cr, Fe and Co too low in energy beside many of their compounds, so one that has been made can seem unstable, most of all where that element is among its competing phases.", "r²SCAN can give a metal moments that are too large, or that the real one lacks, and can choose the wrong order."], "values": {"formation_energy_with_its_atom_put_in_its_element_eV": 2.83, "the_same_with_no_atom_moved_eV": 3.94, "element_as": "bcc Ta (space group Im-3m)", "change_of_net_moment_muB": null}, "structure": {"origin_choice": 2, "cell": {"a": 11.626}, "sites": [["Ta", "16c", 0, 0, 0], ["Ta", "48f", 0.4389, 0.125, 0.125], ["Co", "32e", 0.2074, 0.2074, 0.2074], ["C", "16d", 0.5, 0.5, 0.5]], "relaxed_in": "r²SCAN", "starting_structure": "a calculated one from the Materials Project"}, "ground_state": {"method": "r²SCAN", "program": "dft", "energy_above_hull_meV_per_atom": 22, "magnetic_order": "ferromagnetic"}, "notes_on_the_results": {"notes": ["Of the sites that DFT relaxed, the cheapest is Ta1.", "Relaxing moves the nearest atoms: 6 Co by 0.01 to 0.15 Å inwards; 6 Ta by 0.08 Å inwards on average. One Co atom moves into the empty site and leaves its own, so the defect is an antisite, 4.2 Å from a vacancy of Co. The distances that shorten by 0.4 Å or more, to under 3.6 Å, are 3 Co–Ta from 4.80 to 2.92 Å, 3 Co–Co from 6.34 to 2.44 Å and 3 Co–Ta from 5.47 to 2.93 Å.", "A state with another net moment lies within 0.02 eV of this one, so its moment is unsure.", "A learned potential (PET-OMat) gave DFT its first guess, and found no other low minimum by pushing the atoms around this vacancy. The potential also relaxed nearby atoms of other elements into the empty site. Only its lowest result was a further starting structure for DFT, with one Co moved in from 4.2 Å away, though the nearest Co lies at 2.5 Å. That led to the lowest form. A form with the site still empty could persist behind a barrier, which wasn't calculated. Such a starting structure might lower another site too. Such a search can miss a still lower form. Also relaxed: Ta1 from its first guess, 0.27 eV higher (its largest move is Co's 0.23 Å). A further site was relaxed only with that potential, which can't rule out Ta2."]}, "run_times": {"this_property": ["The learned potential PET-OMat, relaxations of a supercell with a vacancy (55 atoms, 2 defect positions): 24 s on 16 vCPUs (AMD EPYC).", "r²SCAN relaxation in a fixed cell (55 atoms, 25 k-points, spin-polarised, 5 steps): 61 s on 16 vCPUs (AMD EPYC).", "r²SCAN single point, 3 runs (spin-polarised): from 36 s (55 atoms, 25 k-points) to 5.5 min (28 atoms, 392 k-points) on 16 vCPUs (AMD EPYC), summing to 9.8 min.", "r²SCAN single point (28 atoms, 50 k-points, spin-polarised): 45 s on 4 vCPUs (AMD EPYC).", "r²SCAN relaxation in a fixed cell, 3 runs (25 k-points, spin-polarised): from 2.7 min (56 atoms, 4 steps) to 6.9 min (55 atoms, 5 steps) on 16 vCPUs (Intel Xeon), summing to 13 min.", "r²SCAN single point, 2 runs (55 atoms, 25 k-points, spin-polarised): 7.6 to 11 min each on 4 vCPUs (Intel Xeon).", "r²SCAN single point (55 atoms, 196 k-points, spin-polarised): 8.7 min on 16 vCPUs (Intel Xeon).", "Together these used 10 vCPU-hours.", "Its runs, timed or not, include those on the perfect crystal, but not any shared ones behind its element's energy.", "Besides those, the learned potential PET-OMat, relaxations with an atom of another element moved into the empty site: 10 min on 16 vCPUs (AMD EPYC), for 64 vacancies at once."]}}